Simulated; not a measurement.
{"formula": "TaMnAl", "space_group": "Imma", "property": "magnetocrystalline anisotropy and orbital moments", "method": {"name": "r²SCAN with spin–orbit coupling, in the projected form, by second variation, summed by tetrahedra, without the spins' canting", "program": "dft", "known_error": "On 20 ferromagnetic metals in our tests, given their measured structures and orders, it had the measured easy direction for 16 and the anisotropy constant within a factor of two for 10, but another order can reverse its sign. r²SCAN has no unique form for spins that can tilt. On 60 random magnets with small cells, in the DFT code but with smearing, older PAW data and coarser k-meshes, the spin–orbit part in its multicollinear form, which we trust less, differed from the projected form's by a median of 21%, and had the other sign for 6."}, "notes": ["With so heavy an element, second variation can be a third off a self-consistent result.", "The anisotropy is for 0 K, and includes the dipolar energy. We haven't tested the orbital moments against measurements.", "The remaining notes are on the crystal's structure and ground state.", "r²SCAN can give a metal moments that are too large, or that the real one lacks, and can choose the wrong order."], "values": {"anisotropy_constant_MJ_per_m3": 5.68, "anisotropy_energy_meV_per_magnetic_atom": 1.6, "easy_axis": "b", "hard_axis": "a", "direction_is_clear_of_the_k_point_error": true, "orbital_moments_μB": {"spins along b": {"Mn": -0.01}, "spins along c": {"Mn": -0.006}}}, "structure": {"cell": {"a": 4.921, "b": 5.123, "c": 7.124}, "sites": [["Ta", "4e", 0, 0.25, 0.6307], ["Mn", "4c", 0.25, 0.25, 0.25], ["Al", "4a", 0, 0, 0]], "relaxed_in": "r²SCAN", "starting_structure": "a calculated one from the Alexandria database"}, "ground_state": {"method": "r²SCAN", "program": "dft", "energy_above_hull_meV_per_atom": 0, "magnetic_order": "antiferromagnetic"}, "notes_on_the_results": {"notes": ["In the calculated order, spins are opposed in all of the Mn–Mn pairs at 2.46 Å. The real crystal's pattern can be another.", "Spin–orbit coupling is added to the collinear state by second variation. In r²SCAN the spin moments within atomic spheres are Mn ±2.93 μB.", "The easiest direction is b. Spins along c cost 1.59 meV per magnetic atom more, and along a, the hardest, 1.70. The barrier between the first two is K = 5.68 MJ/m³, to within about 0.07 from the k-points and how they are summed.", "In meV per magnetic atom, the energy along c less that along b is made of +1.55 from spin–orbit coupling in second variation with smearing, +0.04 from removing the smearing and +0.00 from the dipolar fields between the atoms (without a sample's shape). Half the change in each element's spin–orbit energy is Ta +1.57, Mn +0.05, Al +0.01. That splits what two elements cause together equally between them, and would add up to the first part if second order were exact.", "Orbital moments are means over a site's atoms, projected on orthogonalised (Löwdin) atomic orbitals, in second variation, and positive where parallel to the atom's spin.", "The dipolar part is summed over the spin density of the run without spin–orbit coupling. It leaves out each atom's field on itself, taking an atom to be all the points that lie nearest to it.", "In its projected form, r²SCAN sees the spin density only along the direction that is being tested, so a tilt of the spins away from that direction has no exchange field. Symmetry lets the spins cant when they lie along some of these directions. The projected form leaves out the energy of that canting, which can exceed the whole anisotropy, and reverse its sign.", "The finest k-mesh has 1,728 points. The directions' energies are summed on it by tetrahedra, which have no smearing but converge more slowly with the k-mesh. The density, the spin and orbital moments and the elements' shares have a Gaussian smearing of 0.1 eV. The PAW data and the cutoff, of 528 eV, are the defaults of the DFT code."]}, "run_times": {"this_property": ["r²SCAN single point (12 atoms, 216 k-points, spin-polarised): 42 s on 4 vCPUs (Intel Xeon).", "NumPy and SciPy, dipolar sum over the spin density: 7 s on 4 vCPUs (Intel Xeon).", "r²SCAN single point with force-theorem magnetic anisotropy, continued from the converged state (12 atoms, 216 k-points, 1,728-point k-mesh for the non-self-consistent bands, spin-polarised): 6.7 min on 4 vCPUs (Intel Xeon).", "Together these used 30 vCPU-minutes."]}}